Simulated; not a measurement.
{"material": "amorphous InTaO₄ on Si", "family": "amorphous insulators on silicon, germanium and other cubic channels", "design": {"channel": "Si", "host": "In", "guest": "Ta", "share": 0.5, "nitrogen": 0}, "what": "one cell of amorphous InTaO₄", "formula": "In18Ta18O72", "method": "Quenched from the melt with the learned potential PET-MAD, which also gave the vibrations, and relaxed with its cell in r²SCAN (our DFT code). The gap with vibrations is from one snapshot, so its difference from the gap at rest is noisy. A gap is at Γ. It passes over one filled level for every 20 anions, and up to as many empty ones that are spread over fewer than ten atoms. The optical permittivity is from r²SCAN in VASP.", "check_against_measurements": {"summary": "This method failed its check, against internal photoemission from one group on 12 channels and photoemission from seven groups on silicon. Between channels, a change in the insulator's conduction edge over the channel's valence edge was 0.68 eV off (root mean square), where 0.5 was allowed and predicting no change gives 0.70. A change of insulator was 0.69 eV off for electrons, against 0.64, and 0.87 for holes, against 0.92. Without silica, both were about twice as far off as predicting no change. Against internal photoemission, the conduction edges of insulators other than silica lay 0.5 eV too low on silicon, on average, and 0.5 eV too high on germanium. Barriers for holes were 0.7 eV too high on average, and Al₂O₃'s and HfO₂'s on silicon 0.9 to 2.3 eV too high. Nine of the alloy channels weren't compared, SiGe among them. The channel's gap, which the barrier for electrons subtracts, is unchecked, as are the density, the permittivity and the bonds.", "properties": {}}, "caveats": ["By our own rule, a cell is partly crystallised if its cations' strongest Bragg peak is over half a perfect crystal's. Glassy ones have 0.15 to 0.4 of it, and some lie between.", "The hybrid's gaps of these glasses can miss those of real films by about 2 eV either way. Silica's is 9.9 eV against a measured 8.9 (Afanas'ev and Stesmans, 2000)."], "quench_ps": 14.7, "partly_crystallised": false, "density_g_cm3": 7.608, "optical_permittivity_zz": 4.269, "gap_ev": {"r2scan": 3.341, "hse06": 4.382, "dielectric_dependent_pbe0": 4.98, "dielectric_dependent_pbe0_with_vibrations": 4.843}, "cations": {"In": {"anions_around": 5.556, "median_bond_angstrom": 2.143}, "Ta": {"anions_around": 6.111, "median_bond_angstrom": 2.007}}, "largest_force_left_ev_angstrom": 0.038, "structure_from_learned_potential": {"lattice_angstrom": [[11.397, 0.0, 0.0], [0.0, 11.397, 0.0], [0.0, 0.0, 11.397]], "sites_fractional": [["In", 0.2454, 0.7597, 0.6969], ["O", 0.1344, 0.2649, 0.2127], ["O", 0.8313, 0.2078, 0.5316], ["In", 0.7875, 0.3267, 0.154], ["O", 0.4203, 0.137, 0.2156], ["O", 0.2111, 0.594, 0.4497], ["O", 0.083, 0.087, 0.7695], ["Ta", 0.3387, 0.9718, 0.2089], ["O", 0.6053, 0.2848, 0.1243], ["O", 0.1171, 0.5252, 0.2001], ["O", 0.2666, 0.8342, 0.2816], ["O", 0.6086, 0.5593, 0.1583], ["O", 0.7218, 0.4357, 0.5964], ["O", 0.0865, 0.9962, 0.5674], ["Ta", 0.8241, 0.1928, 0.7115], ["In", 0.0161, 0.4623, 0.7981], ["Ta", 0.5193, 0.5004, 0.2889], ["O", 0.8385, 0.6734, 0.5398], ["In", 0.2493, 0.6469, 0.2739], ["Ta", 0.5248, 0.2924, 0.9736], ["O", 0.7651, 0.7084, 0.9789], ["In", 0.3118, 0.2966, 0.2392], ["Ta", 0.7388, 0.5974, 0.6608], ["O", 0.4837, 0.0107, 0.6795], ["O", 0.3083, 0.9491, 0.0372], ["O", 0.8253, 0.1509, 0.8807], ["O", 0.6538, 0.0618, 0.2317], ["Ta", 0.8864, 0.0547, 0.0002], ["O", 0.7172, 0.9627, 0.7735], ["O", 0.4323, 0.6268, 0.3529], ["O", 0.9534, 0.1955, 0.3387], ["O", 0.3517, 0.7457, 0.8356], ["In", 0.1902, 0.0238, 0.9236], ["In", 0.2359, 0.524, 0.0383], ["O", 0.8981, 0.0459, 0.6577], ["Ta", 0.2625, 0.4658, 0.5548], ["O", 0.7532, 0.94, 0.0069], ["O", 0.0529, 0.754, 0.3772], ["O", 0.0861, 0.7835, 0.6155], ["Ta", 0.7864, 0.8278, 0.856], ["In", 0.4429, 0.5958, 0.802], ["O", 0.5265, 0.9011, 0.9066], ["In", 0.404, 0.7922, 0.0039], ["Ta", 0.9472, 0.0873, 0.4793], ["Ta", 0.5762, 0.1873, 0.292], ["Ta", 0.1739, 0.1607, 0.6502], ["O", 0.3504, 0.6159, 0.6326], ["In", 0.0213, 0.6312, 0.5199], ["O", 0.3133, 0.4897, 0.8766], ["O", 0.2291, 0.3669, 0.4211], ["Ta", 0.2836, 0.3159, 0.851], ["Ta", 0.4397, 0.0107, 0.5116], ["In", 0.1724, 0.8845, 0.439], ["O", 0.9196, 0.317, 0.7363], ["Ta", 0.018, 0.9206, 0.7157], ["O", 0.5671, 0.1413, 0.9325], ["O", 0.9397, 0.6993, 0.1568], ["O", 0.2858, 0.1499, 0.8304], ["O", 0.7462, 0.8004, 0.2831], ["O", 0.2359, 0.3215, 0.6799], ["O", 0.4611, 0.3212, 0.8115], ["O", 0.364, 0.2959, 0.0152], ["O", 0.3366, 0.0103, 0.3816], ["O", 0.5276, 0.6508, 0.9628], ["O", 0.852, 0.9488, 0.4481], ["O", 0.1953, 0.0533, 0.1937], ["O", 0.1236, 0.522, 0.6544], ["O", 0.7168, 0.2763, 0.3212], ["O", 0.3262, 0.8508, 0.5495], ["O", 0.4185, 0.4141, 0.5618], ["Ta", 0.5714, 0.0203, 0.8155], ["O", 0.5451, 0.8877, 0.4664], ["O", 0.939, 0.9408, 0.8843], ["O", 0.4808, 0.8771, 0.1629], ["O", 0.0557, 0.0891, 0.0232], ["O", 0.6913, 0.7309, 0.7647], ["O", 0.3507, 0.4708, 0.1862], ["O", 0.4774, 0.3386, 0.3195], ["O", 0.8932, 0.1907, 0.11], ["O", 0.5909, 0.5303, 0.735], ["O", 0.0507, 0.008, 0.3504], ["O", 0.9024, 0.7997, 0.7393], ["O", 0.1541, 0.8838, 0.808], ["O", 0.2851, 0.6858, 0.0953], ["O", 0.1311, 0.3445, 0.8954], ["O", 0.8175, 0.4845, 0.0473], ["In", 0.7998, 0.3839, 0.4437], ["In", 0.7221, 0.8123, 0.4655], ["O", 0.6497, 0.4934, 0.376], ["O", 0.6584, 0.2098, 0.7099], ["O", 0.8646, 0.5577, 0.7571], ["O", 0.9257, 0.9802, 0.1638], ["In", 0.6603, 0.8985, 0.1605], ["O", 0.0512, 0.5484, 0.9703], ["In", 0.4528, 0.7184, 0.5097], ["In", 0.9273, 0.8408, 0.2814], ["Ta", 0.0397, 0.1127, 0.2081], ["In", 0.5628, 0.3624, 0.6603], ["O", 0.9628, 0.4608, 0.4666], ["O", 0.621, 0.4262, 0.9419], ["O", 0.5349, 0.1327, 0.4467], ["O", 0.913, 0.4317, 0.2362], ["In", 0.0594, 0.373, 0.3425], ["O", 0.0679, 0.2104, 0.5379], ["O", 0.6221, 0.6819, 0.5464], ["Ta", 0.667, 0.5745, 0.0074], ["Ta", 0.9669, 0.5504, 0.1166], ["O", 0.3047, 0.0978, 0.5831]]}, "structure_after_r2scan": {"lattice_angstrom": [[11.44, -0.188, 0.145], [-0.188, 11.112, 0.338], [0.145, 0.338, 11.135]], "sites_fractional": [["In", 0.2263, 0.7289, 0.7058], ["O", 0.142, 0.2749, 0.202], ["O", 0.8336, 0.2183, 0.513], ["In", 0.7944, 0.3339, 0.1451], ["O", 0.434, 0.1339, 0.2075], ["O", 0.2115, 0.5982, 0.4495], ["O", 0.0805, 0.067, 0.7704], ["Ta", 0.3449, 0.9743, 0.1972], ["O", 0.6238, 0.2588, 0.1131], ["O", 0.112, 0.5359, 0.2062], ["O", 0.2653, 0.8363, 0.2797], ["O", 0.6176, 0.5389, 0.1734], ["O", 0.7499, 0.3975, 0.6295], ["O", 0.078, 0.9953, 0.5641], ["Ta", 0.8294, 0.2203, 0.6924], ["In", 0.0334, 0.4557, 0.8087], ["Ta", 0.5268, 0.499, 0.3134], ["O", 0.8287, 0.6474, 0.5367], ["In", 0.2648, 0.6468, 0.2692], ["Ta", 0.5279, 0.2846, 0.9734], ["O", 0.7182, 0.749, 0.0368], ["In", 0.3178, 0.2955, 0.2387], ["Ta", 0.7507, 0.5841, 0.6811], ["O", 0.4638, 0.002, 0.6858], ["O", 0.3247, 0.9523, 0.0206], ["O", 0.8181, 0.1665, 0.8647], ["O", 0.6578, 0.0421, 0.2584], ["Ta", 0.8819, 0.0685, 0.992], ["O", 0.7152, 0.9655, 0.7446], ["O", 0.4438, 0.6361, 0.3579], ["O", 0.9551, 0.203, 0.3193], ["O", 0.3642, 0.7504, 0.8177], ["In", 0.1852, 0.9949, 0.9194], ["In", 0.2414, 0.5287, 0.0379], ["O", 0.8996, 0.0672, 0.6534], ["Ta", 0.2697, 0.4645, 0.5499], ["O", 0.7381, 0.9728, 0.0072], ["O", 0.043, 0.7577, 0.3798], ["O", 0.0684, 0.7772, 0.6224], ["Ta", 0.7517, 0.8437, 0.8693], ["In", 0.4534, 0.5918, 0.7992], ["O", 0.5725, 0.8794, 0.8893], ["In", 0.418, 0.7949, 0.9898], ["Ta", 0.9498, 0.0949, 0.4699], ["Ta", 0.5848, 0.1785, 0.2907], ["Ta", 0.1643, 0.1628, 0.6484], ["O", 0.3582, 0.6034, 0.632], ["In", 0.0176, 0.626, 0.5234], ["O", 0.3067, 0.49, 0.8694], ["O", 0.2352, 0.369, 0.4155], ["Ta", 0.2831, 0.3086, 0.8614], ["Ta", 0.4223, 0.0067, 0.5121], ["In", 0.168, 0.8839, 0.4378], ["O", 0.9627, 0.3074, 0.7215], ["Ta", 0.9995, 0.9085, 0.716], ["O", 0.5453, 0.1262, 0.9301], ["O", 0.9486, 0.7246, 0.1383], ["O", 0.2765, 0.145, 0.8287], ["O", 0.7441, 0.7895, 0.3041], ["O", 0.2316, 0.3276, 0.6816], ["O", 0.4601, 0.3211, 0.8096], ["O", 0.368, 0.2967, 0.0234], ["O", 0.3266, 0.0176, 0.3761], ["O", 0.5075, 0.6263, 0.9769], ["O", 0.8551, 0.952, 0.4508], ["O", 0.2053, 0.0625, 0.1697], ["O", 0.1365, 0.5424, 0.6655], ["O", 0.7129, 0.2896, 0.3163], ["O", 0.3154, 0.8446, 0.5539], ["O", 0.4257, 0.413, 0.5349], ["Ta", 0.5763, 0.0354, 0.7925], ["O", 0.5371, 0.8929, 0.4641], ["O", 0.9116, 0.931, 0.8857], ["O", 0.4813, 0.8769, 0.1575], ["O", 0.0537, 0.075, 0.0121], ["O", 0.7098, 0.6694, 0.8396], ["O", 0.3468, 0.4835, 0.1948], ["O", 0.4825, 0.3333, 0.3078], ["O", 0.9108, 0.2144, 0.0833], ["O", 0.5904, 0.5161, 0.7155], ["O", 0.055, 0.0143, 0.339], ["O", 0.859, 0.806, 0.7279], ["O", 0.1257, 0.851, 0.8192], ["O", 0.2795, 0.6991, 0.0832], ["O", 0.1333, 0.3318, 0.9161], ["O", 0.8216, 0.5093, 0.0394], ["In", 0.8032, 0.4021, 0.4366], ["In", 0.7212, 0.8258, 0.4852], ["O", 0.6433, 0.495, 0.4222], ["O", 0.6454, 0.1878, 0.703], ["O", 0.8826, 0.5426, 0.7619], ["O", 0.9076, 0.9984, 0.1664], ["In", 0.662, 0.8836, 0.1668], ["O", 0.0611, 0.5534, 0.9697], ["In", 0.4624, 0.7222, 0.5212], ["In", 0.9212, 0.8441, 0.2808], ["Ta", 0.0489, 0.1191, 0.1903], ["In", 0.56, 0.3498, 0.6431], ["O", 0.973, 0.456, 0.4703], ["O", 0.6258, 0.4256, 0.9422], ["O", 0.5273, 0.1362, 0.4539], ["O", 0.9028, 0.4477, 0.2422], ["In", 0.0647, 0.3768, 0.3374], ["O", 0.0742, 0.2165, 0.5199], ["O", 0.6272, 0.718, 0.6084], ["Ta", 0.665, 0.5852, 0.0067], ["Ta", 0.9705, 0.569, 0.1153], ["O", 0.2954, 0.1039, 0.5828]]}, "run_times": ["r²SCAN and HSE06 on the channel's crystal in our DFT code (8 atoms): 26 s on 16 vCPUs (Intel Xeon).", "melt, quench and vibrations of the glass with PET-MAD, 6 runs (108 atoms): 1,815 to 2,124 s each on 4 vCPUs (AMD EPYC).", "r²SCAN relaxation of the glass in our DFT code, 6 runs (108 atoms): 241 to 476 s each on 16 vCPUs (AMD EPYC).", "levels of the glass in our DFT code, once with HSE06 and twice with dielectric-dependent PBE0, 6 runs (108 atoms): 308 to 527 s each on 16 vCPUs (AMD EPYC, Intel Xeon).", "melt and quench of the insulator on the channel with PET-MAD, 10 runs (218 atoms): 458 to 1,276 s each on 16 vCPUs (AMD EPYC, Intel Xeon).", "r²SCAN relaxation of the stack in our DFT code, 10 runs (218 atoms): 118 to 453 s each on 16 vCPUs (AMD EPYC, Intel Xeon)."]}